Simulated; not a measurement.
{"formula": "La3Ga8", "space_group": "Immm", "property": "optical response and colour of a metal", "method": {"name": "r²SCAN", "program": "dft", "known_error": "In our tests on 21 metals, its reflectance near 633 nm missed the measured one by 4 percentage points in the median, but by 19 to 28 in copper, TiN and AuAl₂, and in an earlier test by 38 in VN."}, "notes": ["The spectrum is that of independent particles, without local fields or spin–orbit coupling. The free electrons' damping isn't calculated, but taken as 0.1 eV. The transitions between bands are smeared by 0.1 eV, and their lifetimes, which would smooth peaks and dips, are left out.", "A reflectance is a flat surface's at normal incidence, and the colour is that of its mirror reflection in daylight. They and ε are means over polarisations. The film is free-standing and has that mean ε, and the sunlight is AM1.5G. The sphere is far smaller than the wavelength, and a value for a range is a mean over photon energy.", "r²SCAN misplaces the f levels of La, so the transitions from or to them are unreliable.", "The lowest plasmon is taken as the first energy at which ε₁ rises through zero with an ε₂ under 2, or under 5 if that zero is sharp. The strongest peak of energy loss can lie far higher. Over 8 eV ε₁ often grazes zero, so the plasmon can be many eV wide, and another zero could have counted. Its energy hasn't been tested against measurement."], "values": {"unscreened_plasma_energy_of_free_electrons_eV": 2.91, "least_unscreened_plasma_energy_over_polarisations_eV": 2.51, "polarisation_of_plasmon_and_onset": "along a", "lowest_plasmon_eV": 13.33, "interband_onset_eV": null, "reflectance_percent": {"450 nm": 54, "550 nm": 56, "633 nm": 57, "650 nm": 57}, "permittivity_at_633_nm": {"ε1": 0.64, "ε2": 25}, "interband_ε2": {"0.5 eV": 53, "0.75 eV": 46, "1 eV": 29, "1.25 eV": 30, "1.5 eV": 34, "2 eV": 25, "3 eV": 18, "5 eV": 8.3}, "colour_CIELAB": {"L*": 80, "a*": 1, "b*": 2, "C*": 2}, "sunlight_absorbed_by_an_opaque_piece_percent": 42, "daylight_through_a_10_nm_film_percent": 19, "width_of_hyperbolic_range_eV": 0.0, "absorption_of_a_small_sphere_in_water_um2_per_um3": {"400 to 700 nm": 13, "700 to 1350 nm": 4.1}, "mean_interband_ε2_from_800_to_2500_nm": 37}, "structure": {"cell": {"a": 4.309, "b": 4.474, "c": 25.236}, "sites": [["La", "2a", 0, 0, 0], ["La", "4j", 0.5, 0, 0.147], ["Ga", "4i", 0, 0, 0.2486], ["Ga", "4i", 0, 0, 0.4511], ["Ga", "4j", 0.5, 0, 0.3059], ["Ga", "4j", 0.5, 0, 0.4039]], "relaxed_in": "r²SCAN", "starting_structure": "a calculated one, made by putting other elements into a structure from the Materials Project or the Crystallography Open Database and relaxing it with the learned potential PET-OMat"}, "ground_state": {"method": "r²SCAN", "program": "dft", "energy_above_hull_meV_per_atom": 0, "magnetic_order": "none"}, "notes_on_the_results": {"notes": ["The free electrons' plasma energy is 2.91 eV (3.5 along a, 2.7 along b and 2.5 along c). The plasmon is given for light polarised along a, where the crystal conducts best. That polarisation's ε₁ first rises through zero at 0.89 eV, but with an ε₂ of 25 that is too damped to count as a plasmon. The lowest zero that is sharp, or has little loss, is the plasmon at 13.33 eV.", "For light polarised along a, the ε₂ of the transitions between bands is already over 1 at 0.3 eV, the lowest energy that is looked at, so no onset is given. A clear window, in which it stays under 1 just above the plasmon, is looked for only where the plasmon lies under 5 eV.", "At 633 nm, by axis, ε is 0.71 + 26i along a, −0.58 + 23i along b and 1.8 + 26i along c.", "The absorption of a small sphere of it in water has no strong, clear peak between 0.5 and 5 eV, but rises to 65 μm² per μm³ by 5 eV. The sphere's plasmon needs ε₁ near −3.5 and a small ε₂.", "From 0.3 eV, the lowest energy that is looked at, to 1.17 eV, ε₁ is negative for one polarisation and positive for another, and that is the widest of several such stretches. But to count as hyperbolic it has to be larger in size than ε₂ in both, and no such range is 0.05 eV wide. Within that stretch it comes nearest at 0.48 eV, where ε is −42 + 58i along a, −3.5 + 68i along b and 26 + 59i along c."]}, "run_times": {"this_property": ["r²SCAN single point with independent-particle optics (11 atoms, 240 k-points, 175 bands, k·p interpolation between the k-points): 3.1 min on 4 vCPUs (AMD EPYC)."]}}